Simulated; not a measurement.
{"formula": "Eu4CmO(BO3)3", "space_group": "Cm", "property": "magnetic ordering temperature, exchange couplings and magnons", "method": {"name": "r²SCAN+U (U = 5.4 eV on Eu) linear response, with a classical Monte Carlo", "program": "The DFT code and UppASD 6.0.2", "known_error": "In our tests its ordering temperature was within a fifth of the measured one for two antiferromagnetic insulators of Eu, but up to nearly twice it for two ferromagnetic ones and for MnF₂, and 14 to 41% too low for 9 of 12 insulators of 3d elements."}, "notes": ["These values belong to the calculated collinear order, which may well not be the real one, and another order would have others.", "The spins are turned slightly, with all the electrons free to relax, and the energy is mapped on E = −Σ J e·e over pairs of unit vectors, so a positive J favours parallel spins.", "The response is on a k-mesh of 81 points, with 192 empty bands and a smearing of 0.05 eV.", "The Curie–Weiss temperature is much rougher than an ordering temperature, and can have the wrong sign where couplings compete.", "With the same couplings, quantum spins S would have mean-field and Curie–Weiss temperatures (S + 1)/S times as large as these classical ones.", "The model leaves out the spins' dipolar energy, which matters where they order at a few kelvin.", "With a U the couplings and magnons may still be too strong. Classical spins order too low, which can hide that in the temperature.", "An element's sites are numbered as they come in the structure.", "The remaining notes are on the crystal's structure and ground state.", "Nearly all the compounds of Cm from which the hull is built are copies of like elements' compounds, so a missing competing phase is likelier than usual.", "r²SCAN can make the volume of a compound of divalent Eu 5% too small.", "r²SCAN puts europium's filled 4f states too high, so the real gap may be much wider than r²SCAN's.", "With spin–orbit coupling a gap in r²SCAN is usually too narrow, so it needn't be nearer the real one than the gap without.", "r²SCAN can choose the wrong magnetic order, or give one to a crystal that really has none."], "caution": "Some of these results are doubtful; see the notes after them.", "values": {"curie_temperature_K": null}, "structure": {"cell": {"a": 8.401, "b": 16.496, "c": 3.747, "beta": 101.73}, "sites": [["Eu", "4b", 0, 0.1105, 0], ["Eu", "4b", 0.1142, 0.3175, 0.3204], ["Cm", "2a", 0.3624, 0, 0.6739], ["B", "2a", 0.7316, 0, 0.3712], ["B", "4b", 0.3064, 0.1928, 0.7533], ["O", "2a", 0.198, 0, 0.1001], ["O", "2a", 0.5633, 0, 0.2851], ["O", "4b", 0.1531, 0.1727, 0.5648], ["O", "4b", 0.3158, 0.4275, 0.4151], ["O", "4b", 0.3311, 0.2638, 0.9489], ["O", "4b", 0.4369, 0.1413, 0.7419]], "relaxed_in": "r²SCAN", "starting_structure": "a guess, made by putting other elements into another crystal's structure, with its cell estimated from like compounds, by learned potentials and a fit to DFT's volumes"}, "ground_state": {"method": "r²SCAN", "program": "dft", "energy_above_hull_meV_per_atom": 22, "magnetic_order": "ferrimagnetic"}, "notes_on_the_results": {"notes": ["Because of the f moments of Cm, none of the figures below is given as a value.", "In this calculation it is an insulator. Its spins are Eu1 6.99, Eu2 6.99 and Cm 6.98 μB, with what they induce around them. Spin–orbit coupling is left out, and the functional describes the f moments of Cm badly, so what follows may be far from the truth.", "The chief couplings in meV, each with the first atom's number of such neighbours and how their spins lie: Eu1–Eu1 +3.13 (1 at 3.64 Å, parallel), +1.04 (2 at 3.75 Å, parallel); Eu1–Eu2 +1.50 (1 at 3.68 Å, parallel), +0.61 (2 at 3.87 Å, parallel); Eu2–Eu2 +1.49 (2 at 3.75 Å, parallel); Cm–Cm −4.07 (2 at 3.75 Å, parallel); Eu2–Cm −0.52 (1 at 4.05 Å, opposed).", "All of one atom's couplings add up to: Eu1 +9.05, Eu2 +7.22, Cm −4.58 meV. In such a sum each counts as positive where it favours this order. The model fades them out between 7 and 14 Å, and each sum is of the faded ones, though the chief couplings are given whole. Couplings that aren't listed change these sums markedly. In the model, parallel spins lie 1.4 meV per spin above this order, with the structure held.", "Cooled in UppASD, the model ends in a spiral or canted state, 0.99 meV per spin below this order. That gain is 26.2% of the cooled state's energy. In that state the Cm–Cm pairs at 3.75 Å that are parallel in this order have a mean cosine of −0.91, and the Eu2–Cm pairs at 4.05 Å that are opposed in this order have a mean cosine of −0.24.", "In a classical Monte Carlo (UppASD) the cooled state orders at 18 K, against 31 K in mean field. That state isn't the collinear order that was calculated. Couplings from small turns may not hold so far from the calculated order, so they suggest only that turning some spins would lower it. Many other orders have almost the same energy, and the order in which the simulated sample began may only be frozen in, so the Monte Carlo's figure is an upper bound. The Curie–Weiss temperature is +11 K for these classical spins. In a ferrimagnet the Curie–Weiss temperature describes only the susceptibility far above the transition, and says little about the transition itself.", "In our tests this response put near neighbours' couplings up to about 4 meV too far in favour of the order that it started from. With couplings as weak as these, that can decide whether the order is stable, and raise its temperature and its magnons' energies and speeds.", "The remaining notes are on the crystal's structure and ground state.", "Going by its formulas, the lowest mixture of competing phases holds more trivalent Eu than the crystal does. r²SCAN binds that ion too weakly, and so puts the crystal too low against that mixture."]}, "run_times": {"this_property": ["r²SCAN+U single point (18 atoms, 64 k-points, spin-polarised, light settings): 68 s on 16 vCPUs (Intel Xeon).", "r²SCAN+U single point with exchange couplings (18 atoms, 81 k-points, spin-polarised): 9.5 min on 16 vCPUs (Intel Xeon).", "UppASD, classical Heisenberg Monte Carlo temperature scan with the model's ground state (5 spins and 577 couplings per cell, supercells of some thousands of spins): 28 s on 16 vCPUs (AMD EPYC).", "Together these used 3.0 vCPU-hours."]}}